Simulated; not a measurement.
{"formula": "MoMnGa", "space_group": "I4mm", "property": "plasma frequency and Fermi velocity", "method": {"name": "r²SCAN", "program": "The DFT code and BoltzTraP2 26.3.1", "known_error": "In our tests on 28 metals, its plasma frequencies missed the measured ones by 13% in the median and were mostly too high, most of all in the magnets Fe and FeSn, at 1.7 and 2.6 times the measured."}, "notes": ["BoltzTraP2 interpolated the bands from 308 irreducible k-points. The sums over the Fermi surface are at 300 K, without spin–orbit coupling. The plasma frequency is Drude's, unscreened. All electrons are taken to have one mean free path λ, which isn't calculated. Correlations that make electrons heavier are left out.", "These are the figures of the magnetic order that is given, and can change much with that order.", "The remaining notes are on the crystal's structure and ground state.", "r²SCAN can give a metal moments that are too large, or that the real one lacks, and can choose the wrong order.", "r²SCAN's large moments on Mn made several metals' volumes over 5% too large in our tests."], "caution": "The crystal's structure or ground state is in some doubt; see the notes after the results.", "structure": {"cell": {"a": 3.183, "c": 8.502}, "sites": [["Mo", "2a", 0, 0, 0], ["Mn", "2a", 0, 0, 0.3377], ["Ga", "2a", 0, 0, 0.6745]], "relaxed_in": "r²SCAN", "starting_structure": "a calculated one from the Alexandria database"}, "values": {"plasma_frequency_eV": 3.01, "rms_fermi_velocity_1e5_m_per_s": 3.0, "resistivity_times_mean_free_path_1e-16_ohm_m2": 17.5, "lowest_plasma_frequency_eV": 0.53, "highest_plasma_frequency_eV": 3.66, "resistivity_times_mean_free_path_along_best_axis_1e-16_ohm_m2": 11.8, "resistivity_times_mean_free_path_along_worst_axis_1e-16_ohm_m2": 596}, "ground_state": {"method": "r²SCAN", "program": "dft", "energy_above_hull_meV_per_atom": 144, "magnetic_order": "antiferromagnetic"}, "notes_on_the_results": {"notes": ["The plasma frequency is 3.66 eV in the ab plane and 0.53 along c, with a root mean square of 3.01. On their own k-mesh, these sums have 0.55 states per eV and atom at the Fermi level.", "The resistivity times λ is 11.8 × 10⁻¹⁶ Ω m² in the ab plane and 596 along c, with a harmonic mean of 17.5.", "The remaining notes are on the crystal's structure and ground state.", "In its magnetic order, a distortion shifts atoms by up to 0.02 Å, which is averaged out in the structure that is given."]}, "run_times": {"this_property": ["r²SCAN single point with band energies, 5 runs (12 atoms, 1,350 k-points, spin-polarised): from 32 s (bands at 57 k-points) to 62 s (bands at 320 k-points) on 16 vCPUs (AMD EPYC), summing to 4.0 min.", "BoltzTraP2, band interpolation and Boltzmann transport, 3 runs (12 atoms, 14 bands): from 4 s (308 irreducible k-points) to 5 s (144 irreducible k-points) on 4 vCPUs (AMD EPYC), summing to 14 s.", "Together these used 64 vCPU-minutes."]}}